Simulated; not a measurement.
{"formula": "BaIrAl3", "space_group": "Pm-3m", "property": "optical response and colour of a metal", "method": {"name": "r²SCAN", "program": "dft", "known_error": "In our tests on 21 metals, its reflectance near 633 nm missed the measured one by 4 percentage points in the median, but by 19 to 28 in copper, TiN and AuAl₂, and in an earlier test by 38 in VN."}, "notes": ["The spectrum is that of independent particles, without local fields or spin–orbit coupling. The free electrons' damping isn't calculated, but taken as 0.1 eV. The transitions between bands are smeared by 0.1 eV, and their lifetimes, which would smooth peaks and dips, are left out.", "A reflectance is a flat surface's at normal incidence, and the colour is that of its mirror reflection in daylight. They and ε are means over polarisations. The film is free-standing and has that mean ε, and the sunlight is AM1.5G. The sphere is far smaller than the wavelength, and a value for a range is a mean over photon energy.", "The lowest plasmon is taken as the first energy at which ε₁ rises through zero with an ε₂ under 2, or under 5 if that zero is sharp. The strongest peak of energy loss can lie far higher. Over 8 eV ε₁ often grazes zero, so the plasmon can be many eV wide, and another zero could have counted. Its energy hasn't been tested against measurement."], "caution": "The crystal's structure or ground state is in some doubt; see the notes after the results.", "values": {"unscreened_plasma_energy_of_free_electrons_eV": 2.59, "lowest_plasmon_eV": 12.39, "interband_onset_eV": null, "reflectance_percent": {"450 nm": 51, "550 nm": 44, "633 nm": 41, "650 nm": 40}, "permittivity_at_633_nm": {"ε1": 13, "ε2": 12}, "interband_ε2": {"0.5 eV": 20, "0.75 eV": 16, "1 eV": 13, "1.25 eV": 11, "1.5 eV": 9.5, "2 eV": 12, "3 eV": 19, "5 eV": 6.8}, "colour_CIELAB": {"L*": 72, "a*": 0, "b*": -6, "C*": 6}, "sunlight_absorbed_by_an_opaque_piece_percent": 57, "daylight_through_a_10_nm_film_percent": 27, "absorption_of_a_small_sphere_in_water_um2_per_um3": {"400 to 700 nm": 9.3, "700 to 1350 nm": 5.5}, "mean_interband_ε2_from_800_to_2500_nm": 13}, "structure": {"cell": {"a": 4.834}, "sites": [["Ba", "1a", 0, 0, 0], ["Ir", "1b", 0.5, 0.5, 0.5], ["Al", "3c", 0, 0.5, 0.5]], "relaxed_in": "r²SCAN", "starting_structure": "a calculated one from the Alexandria database"}, "ground_state": {"method": "r²SCAN", "program": "dft", "energy_above_hull_meV_per_atom": 100, "magnetic_order": "none"}, "notes_on_the_results": {"notes": ["The mean ε₁ first rises through zero at 0.62 eV, but with an ε₂ of 20 that is too damped to count as a plasmon. The lowest zero that is sharp, or has little loss, is the plasmon at 12.39 eV.", "Up to 8 eV, the mean ε₂ of the transitions between bands has a local peak of 21 at 2.8 eV. It is already over 1 at 0.3 eV, the lowest energy that is looked at, so no onset is given. A clear window, in which it stays under 1 just above the plasmon, is looked for only where the plasmon lies under 5 eV.", "The absorption of a small sphere of it in water has no strong, clear peak between 0.5 and 5 eV, but rises to 68 μm² per μm³ by 5 eV. The sphere's plasmon needs ε₁ near −3.5 and a small ε₂.", "The remaining notes are on the crystal's structure and ground state.", "Another structure of this formula, one from OQMD in space group Imma, lies 94 meV per atom below the crystal."]}, "run_times": {"this_property": ["r²SCAN single point with independent-particle optics (5 atoms, 9×9×9 k-mesh, 62 bands, k·p interpolation between the k-points): 24 s on 4 vCPUs (Intel Xeon)."]}}